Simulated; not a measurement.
{"formula": "PaHf2Se6", "space_group": "C2/m", "property": "magnetic ground state among collinear orders", "method": {"name": "r²SCAN+rVV10", "program": "dft", "known_error": "On compounds of Ce, Yb and the actinides in our tests, it told rightly whether a magnet has a net moment or is an antiferromagnet in 29 of 41, and gave moments to 30 of 43 that have no magnetic order. Its competing phases and elements may have used any of our builds. Put on one zero, their energies agreed within 0.13 meV per atom in nine of ten, but about one magnetic run in fifty ended in another state."}, "notes": ["The moments are spins alone, and a site's is that within a sphere whose radius is about 0.4 of its atom's shortest bond.", "The values with spin–orbit coupling rest on a further run, with no atom moved and the spins started along c. All the others leave it out.", "The polarisation is averaged over about 0.1 eV.", "Few compounds of Pa have been made, so a missing competing phase is likelier than usual.", "A partly filled 5f shell has several states in r²SCAN, and a calculation can end in one that is up to 0.1 eV per atom above the lowest, with another gap and another ranking of the magnetic orders.", "The moments on protactinium are the spins alone, without the orbital moment, which opposes the spin and is usually as large or larger. The real moments on protactinium, and their order, may be quite different, or they may vanish.", "r²SCAN+rVV10 can give a metal moments that are too large, or that the real one lacks, and can choose the wrong order."], "caution": "Some of these results are doubtful; see the notes after them.", "values": {"magnetic_order": "ferromagnetic", "kind_of_order_is_decided_in_this_method": false, "net_moment_μB_per_formula_unit": 0.91, "magnetisation_T": 0.043, "site_moments_μB": {"Pa": 0.68}, "spin_polarisation_at_fermi_level_percent": 54, "with_spin_orbit": {"sizes_of_spin_moments_μB": {"Pa": 0.61}, "net_spin_moment_μB_per_formula_unit": 0.86}, "without_it_on_the_same_k_points": {"sizes_of_spin_moments_μB": {"Pa": 0.68}, "net_spin_moment_μB_per_formula_unit": 0.93}, "list_of_orders": [{"order": "parallel spins", "energy_meV_per_magnetic_atom": 0}, {"order": "spins opposed in none of the Pa–Pa pairs at 3.84 Å, none at 7.78 Å and all at 8.62 Å", "energy_meV_per_magnetic_atom": 1.2}, {"order": "spins opposed in none of the Pa–Pa pairs at 3.84 Å, all at 7.78 Å and all at 8.62 Å", "energy_meV_per_magnetic_atom": 5.3}, {"order": "spins opposed in none of the Pa–Pa pairs at 3.84 Å, all at 7.78 Å and none at 8.62 Å", "energy_meV_per_magnetic_atom": 6.7}, {"order": "spins opposed in all of the Pa–Pa pairs at 3.84 Å, all at 7.78 Å and half at 8.62 Å", "energy_meV_per_magnetic_atom": 52}]}, "structure": {"cell": {"a": 16.809, "b": 3.837, "c": 7.784, "beta": 102.38}, "sites": [["Pa", "2a", 0, 0, 0], ["Hf", "4i", 0.3296, 0, 0.6552], ["Se", "4i", 0.172, 0, 0.1019], ["Se", "4i", 0.168, 0, 0.5842], ["Se", "4i", 0.492, 0, 0.7303]], "relaxed_in": "r²SCAN+rVV10", "starting_structure": "a calculated one from the Alexandria database"}, "ground_state": {"method": "r²SCAN+rVV10", "program": "dft", "energy_above_hull_meV_per_atom": 61}, "notes_on_the_results": {"notes": ["By their coarse meshes of k-points, the list's energies can be several meV off.", "The magnetic order is undecided, since the lowest states are too close to rank with confidence. One of them has opposed spins and no net moment, and the values are for another.", "This is the lowest state found from 12 collinear starts. The list's distances and energies, per Pa, are from rougher runs with fewer k-points, on the structure relaxed from parallel spins. With the full k-points, and relaxed only where that promised a gain, the best other state lies 0.6 meV per Pa higher. The list leaves out further states, from +48 up.", "It isn't a half-metal: the minority spin has a gap of 1.29 eV, but the Fermi level lies 0.11 eV above it. r²SCAN puts the filled 5f levels of protactinium too high and the empty ones too low, which can close a gap, and then makes its magnetic order and spin polarisation unreliable."]}}